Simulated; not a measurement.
{"formula": "As2Te3", "space_group": "C2/m", "property": "a dopant's or impurity's charge states, levels and formation energy", "of": {"defect": "Nb on As's site", "site": ["As", "4i", 0.2951, 0, 0.8586]}, "series": ["Guests on As's site in As2Te3 (C2/m)", "Nb on As's site in different crystals"], "results": {"r²SCAN+rVV10": {"method": {"name": "r²SCAN+rVV10 supercell at one k-point, searched from several starting structures in PBEsol, corrected for its size, and set against HSE06's band edges, with the energies of the states that are stable or nearly so from a larger supercell of 100 atoms at four k-points", "program": "VASP 6.6.1 for the supercells and the alignment of the band edges, and our DFT code for the host's permittivities, gap in HSE06 and competing phases, with our own scripts for the search, the relaxations and the size correction", "known_error": "As it's run here, against 33 measured levels of 4d and 5d metals on a site (21 in Si or Ge), this method was 0.18 eV off on average, or 14% of the gap (35% at worst), and mostly too high, where guessing mid-gap is 26% off. Any that it didn't find in the gap (5) count as at its edge. That passed our mark. For impurities of all sorts it missed our pass mark in Ge, since it lacked over a fifth of the levels and it often mistook the change from one guest to another: 29 levels were 24% of the gap off on average, and mostly too high. The tests of the method as it's run here weren't blind: the calculation, and our rules for which values count, were refined after results on those cases had been seen, though nothing was fitted to them. Formation energies were checked only for 8 interstitial 3d metals in Si, and were 0.43 eV (16%) from measured ones on average, and mostly too low.", "formation_energies": "They are VASP's, all lowered by 0.01 eV, which is our DFT code's difference from it on single points at a charge of +1, each with its own elements. That is because VASP's PAW files here are lighter."}, "values": {"host_band_gap_in_HSE06_eV": 0.76, "stable_charges": [2, 1, -2], "further_charges_may_be_stable": true, "transition_levels": [{"charges": "+2/+1", "above_valence_band_eV": 0.36}, {"charges": "+1/-2", "above_valence_band_eV": 0.62, "below_conduction_band_eV": 0.14}], "formation_energy_with_fermi_level_at_valence_band_top_eV": {"+2": 0.33, "+1": 0.69, "0": 1.36, "-1": 1.98, "-2": 2.56, "-3": 3.51, "-4": 4.45}, "formation_energy_with_fermi_level_in_mid_gap_eV": 1.08, "growth_for_these_energies": {"favours_the_defect": "most", "chemical_potentials_from_elements_at_0_K_eV": {"Nb": -1.89, "As": -0.01}, "in_equilibrium_with": ["solid NbTe₄ from the Materials Project", "solid NbAs₂ from the Materials Project"]}, "unpaired_electrons": {"+2": 0, "+1": 1, "-2": 0}, "capture_of_a_carrier": {"check_of_the_relaxation_energy": {"method": "r²SCAN+rVV10 in VASP, on its own structures, corrected for each cell's size", "in_the_first_supercell_at_one_k_point_eV": 0.19, "in_100_atoms_with_four_k_points_eV": 0.15}, "charge_before": 2, "captures": "electron", "relaxation_energy_eV": 0.19, "mean_phonon_energy_meV": 10, "huang_rhys_factor": 20.3, "classical_barrier_to_nonradiative_capture_eV": 0.05, "emission_peak_if_radiative_eV": null, "emission_width_at_300_K_eV": null}}, "bader_charges": {"method": "Bader's partition of r²SCAN+rVV10's density in our DFT code, on VASP's structures and spins, in units of e. They are usually much smaller than formal charges.", "by_the_cell's_charge": {"+2": {"guest": 1.39, "atom_that_it_replaces": 0.23, "nearest_neighbours": [{"element": "Te", "count": 6, "mean_charge": -0.27, "in_the_perfect_crystal": -0.12}]}, "+1": {"guest": 1.32, "atom_that_it_replaces": 0.23, "nearest_neighbours": [{"element": "Te", "count": 6, "mean_charge": -0.3, "in_the_perfect_crystal": -0.12}]}, "−2": {"guest": 1.27, "atom_that_it_replaces": 0.23, "nearest_neighbours": [{"element": "As", "count": 2, "mean_charge": -0.13, "in_the_perfect_crystal": 0.08}, {"element": "Te", "count": 6, "mean_charge": -0.31, "in_the_perfect_crystal": -0.12}]}}}, "second_code": {"method": "Our DFT code repeated the stable states in r²SCAN+rVV10 as single points on VASP's structures and spins, with its own PAW files and its own energies of the elements. It then searched each for a lower electronic state, with the spin free and the atoms held. The structures, the band edges, any change in a larger supercell and any hydrogen-like estimate are taken from the first calculation, so those aren't checked.", "levels_above_valence_band": {"(+2/+1)": {"VASP_eV": 0.36, "dft_eV": 0.36}, "(+1/−2)": {"VASP_eV": 0.62, "dft_eV": 0.63, "difference_as_percent_of_the_gap": 0.9}}, "formation_energy_from_the_elements_in_mid_gap": {"VASP_eV": -0.8, "dft_eV": -0.81, "difference_as_percent": -0.9}, "search_by_charge": {"+2": "It found no state more than 0.05 eV lower.", "+1": "It found no state more than 0.05 eV lower.", "−2": "It found no state more than 0.05 eV lower."}}, "g0w0": {"method": "Our DFT code ran G₀W₀ from r²SCAN, without spin–orbit coupling, on the host's own cell, with a k-mesh of 4×4×2, and on the defect's closed shells, with the supercell's 50 sites and one k-point. A closed shell's quasiparticle gives the level with the atoms held, and our own code corrects that for the cell's size, taking its charge as a point. VASP's energy of the relaxation that follows is added where an electron leaves, and subtracted where one arrives. A level that takes several electrons at once is the mean of its steps. These levels weren't converged in the cell's size or checked against measurements, and a d or f level can depend strongly on the functional from which G₀W₀ starts.", "host's_gap_eV": 0.74, "levels": {"(+2/+1)": {"r²SCAN+rVV10's_level_as_percent_of_HSE06's_gap": 47, "G₀W₀'s_level_above_its_valence_band_eV": 0.44, "as_percent_of_its_gap": 59, "steps": [{"from_charge": 2, "to_charge": 1, "G₀W₀'s_level_with_the_atoms_held_eV": 0.66, "r²SCAN+rVV10's_relaxation_energy_eV": 0.19, "change_in_a_larger_supercell_eV": -0.02}]}, "(+1/−2)": {"r²SCAN+rVV10's_level_as_percent_of_HSE06's_gap": 82, "G₀W₀'s_level_above_its_valence_band_eV": 0.6, "as_percent_of_its_gap": 82, "steps": [{"from_charge": 0, "to_charge": 1, "G₀W₀'s_level_with_the_atoms_held_eV": 0.12, "r²SCAN+rVV10's_relaxation_energy_eV": 0.38, "change_in_a_larger_supercell_eV": 0.1}, {"from_charge": 0, "to_charge": -1, "G₀W₀'s_level_with_the_atoms_held_eV": 0.72, "r²SCAN+rVV10's_relaxation_energy_eV": 0.11, "change_in_a_larger_supercell_eV": 0.08}, {"from_charge": -2, "to_charge": -1, "G₀W₀'s_level_with_the_atoms_held_eV": 0.32, "r²SCAN+rVV10's_relaxation_energy_eV": 0.09, "change_in_a_larger_supercell_eV": 0.11}]}}}}, "HSE06": {"method": {"name": "HSE06 supercell at one k-point, with the atoms relaxed from where r²SCAN+rVV10 left them after a search in PBEsol, and also from where the other hybrid did, and corrected for its size, with r²SCAN+rVV10's changes of energy in a larger supercell of 100 atoms at four k-points", "program": "Our DFT code, after the semilocal runs in VASP 6.6.1, with our own scripts for the search, the relaxations and the size correction", "known_error": "As it's run here, against 33 measured levels of 4d and 5d metals on a site (21 in Si or Ge), this method was 0.12 eV off on average, or 10% of the gap (32% at worst), and mostly too high, where guessing mid-gap is 26% off. Any that it didn't find in the gap (6) count as at its edge. That passed our mark. For impurities of all sorts it missed our pass mark in Ge, since it lacked over a fifth of the levels and it often mistook the change from one guest to another: 30 levels were 24% of the gap off on average, and mostly too high. The tests of the method as it's run here weren't blind: the calculation, and our rules for which values count, were refined after results on those cases had been seen, though nothing was fitted to them."}, "values": {"host_band_gap_eV": 0.73, "stable_charges": null, "transition_levels": [{"charges": "+2/+1", "above_valence_band_eV": 0.22, "below_conduction_band_eV": 0.51}, {"charges": "+1/-2", "above_valence_band_eV": null, "below_conduction_band_eV": null}], "capture_of_a_carrier": {"check_of_the_relaxation_energy": {"method": "r²SCAN+rVV10 in VASP, on its own structures, corrected for each cell's size", "in_the_first_supercell_at_one_k_point_eV": 0.19, "in_100_atoms_with_four_k_points_eV": 0.15}, "charge_before": 2, "captures": "electron", "zero_phonon_line_eV": 0.51, "relaxation_energy_eV": 0.3, "mean_phonon_energy_meV": null, "huang_rhys_factor": null, "classical_barrier_to_nonradiative_capture_eV": 0.03, "emission_peak_if_radiative_eV": null, "emission_width_at_300_K_eV": null}}}, "DD-RSH-CAM": {"method": {"name": "DD-RSH-CAM supercell at one k-point, with the atoms relaxed from where r²SCAN+rVV10 left them after a search in PBEsol, and also from where the other hybrid did, and corrected for its size, with r²SCAN+rVV10's changes of energy in a larger supercell of 100 atoms at four k-points", "program": "Our DFT code, after the semilocal runs in VASP 6.6.1, with our own scripts for the search, the relaxations and the size correction", "known_error": "As it's run here, against 31 measured levels of 4d and 5d metals on a site (21 in Si or Ge), this method was 0.17 eV off on average, or 13% of the gap (32% at worst), and mostly too high, where guessing mid-gap is 25% off. Any that it didn't find in the gap (6) count as at its edge. That passed our mark. It gave no value for 2 more. For impurities of all sorts it missed our pass mark in Ge, since it lacked over a fifth of the levels and it often mistook the change from one guest to another: 30 levels were 23% of the gap off on average, and mostly too high. The tests of the method as it's run here weren't blind: the calculation, and our rules for which values count, were refined after results on those cases had been seen, though nothing was fitted to them."}, "values": {"host_band_gap_eV": 0.6, "stable_charges": [2, 1, -2], "further_charges_may_be_stable": true, "transition_levels": [{"charges": "+2/+1", "above_valence_band_eV": 0.19, "below_conduction_band_eV": 0.41}, {"charges": "+1/-2", "above_valence_band_eV": 0.51, "below_conduction_band_eV": 0.1}], "capture_of_a_carrier": {"check_of_the_relaxation_energy": {"method": "r²SCAN+rVV10 in VASP, on its own structures, corrected for each cell's size", "in_the_first_supercell_at_one_k_point_eV": 0.19, "in_100_atoms_with_four_k_points_eV": 0.15}, "charge_before": 2, "captures": "electron", "zero_phonon_line_eV": 0.41, "relaxation_energy_eV": 0.2, "mean_phonon_energy_meV": null, "huang_rhys_factor": null, "classical_barrier_to_nonradiative_capture_eV": 0.05, "emission_peak_if_radiative_eV": null, "emission_width_at_300_K_eV": null}}}}, "formation_energy_from_the_elements_in_mid_gap": {"about": "The guest comes from its element at 0 K, and any atom that it replaces returns to its own, so no compound limits their chemical potentials. The Fermi level is in the middle of HSE06's gap, and each method has its own lowest charge there. The elements have r²SCAN's structures and magnetic orders in each method, but for weak moments and moves worth under 0.05 eV, and any change that r²SCAN found in a larger supercell is added in each. Unless it's noted otherwise, the r²SCAN and rev-vdW-DF2 values are VASP's, shifted by our DFT code's difference from it on single points in r²SCAN. The HSE06 value comes from the same code and supercells as its levels, with no dispersion forces. The rev-vdW-DF2 value comes from single points in VASP on r²SCAN's structures and spins, at each charge within 0.5 eV of the lowest in r²SCAN. HSE06's and rev-vdW-DF2's formation energies haven't been checked against measurements. The charge in mid-gap is +1 in r²SCAN+rVV10, +2 in rev-vdW-DF2.", "r²SCAN+rVV10": {"program": "VASP, shifted towards our DFT code", "charge": 1, "energy_eV": -0.81}, "HSE06": {"no_value": "It isn't settled in this method."}, "rev-vdW-DF2": {"program": "VASP, shifted towards our DFT code", "charge": 2, "energy_eV": -0.48}, "agreement": {"on_the_sign": "they agree", "spread_eV": 0.33, "spread_as_percent_of_the_mean_size": 51}}, "explaining_quantities": {"about": "These are for the first supercell, and the charges that came out stable, except those whose energy is only an estimate. Each functional relaxes from the last one's structure, and stops once it's predicted to gain under 8 meV more (16 in r²SCAN, after its first step), so distances may be a few hundredths of an Å off its own minimum, or still the last one's. One k-point can split bonds that should be equal, by as much as 6% for a soft centre in a narrow gap, and so a splitting of that size doesn't show a real distortion. A guest's move off its site may be false too. Orbitals are Kohn–Sham ones at the supercell's one k-point, which misses the band edges, and count from that functional's own valence-band top with no correction for the cell's charge, so they aren't transition levels. The nearest atoms needn't all be bonded.", "host_band_edges_on_r²SCAN+rVV10's_structure_with_the_mean_potentials_aligned": {"r²SCAN+rVV10": {"valence_band_top_eV": 0.0}, "HSE06": {"valence_band_top_eV": -0.15, "conduction_band_bottom_eV": 0.61}}, "host_static_permittivity_in_r²SCAN_principal_values": [21.2, 119.8, 139.8], "r²SCAN+rVV10": {"moments_and_shares": "within VASP's atomic spheres", "nearest_atoms_of_the_replaced_atom_Å": {"Te": [2.83, 2.83, 2.92, 2.92, 3.0]}, "by_charge": {"+2": {"nearest_atoms_Å": {"Te": [2.83, 2.84, 2.87, 2.87, 2.87]}, "guest_off_its_site_Å": 0.05, "largest_move_of_a_host_atom_Å": 0.32, "the_cell's_moment_μB": 0, "highest_filled_orbital": {"eV": -0.2, "percent_on_the_guest": 5}, "lowest_empty_orbital": {"percent_on_the_guest": 46}}, "+1": {"nearest_atoms_Å": {"Te": [2.78, 2.83, 2.84, 2.84, 2.92]}, "guest_off_its_site_Å": 0.13, "largest_move_of_a_host_atom_Å": 0.59, "the_cell's_moment_μB": 1, "moment_on_the_guest_μB": 0.74, "highest_filled_orbital": {"eV": 0.16, "percent_on_the_guest": 45}, "lowest_empty_orbital": {"eV": 0.58, "percent_on_the_guest": 42}}, "-2": {"nearest_atoms_Å": {"As": [2.71], "Te": [2.85, 2.86, 2.91, 2.94, 2.94, 3.0]}, "guest_off_its_site_Å": 0.65, "largest_move_of_a_host_atom_Å": 0.85, "the_cell's_moment_μB": 0, "highest_filled_orbital": {"eV": 0.21, "percent_on_the_guest": 13}, "lowest_empty_orbital": {"eV": 0.61, "percent_on_the_guest": 22}}}}, "HSE06": {"moments_and_shares": "Hirshfeld's and Voronoi's, in our DFT code", "nearest_atoms_of_the_replaced_atom_Å": {"Te": [2.7, 2.82, 2.82, 2.91, 2.92, 2.99]}, "by_charge": {"+2": {"is_settled": false, "nearest_atoms_Å": {"Te": [2.81, 2.82, 2.85, 2.85, 2.86]}, "guest_off_its_site_Å": 0.06, "largest_move_of_a_host_atom_Å": 0.34, "the_cell's_moment_μB": 0, "highest_filled_orbital": {"eV": -0.22, "percent_on_the_guest": 3}, "lowest_empty_orbital": {"eV": 0.89, "percent_on_the_guest": 30}}, "+1": {"is_settled": false, "nearest_atoms_Å": {"Te": [2.78, 2.82, 2.83, 2.85, 2.91]}, "guest_off_its_site_Å": 0.21, "largest_move_of_a_host_atom_Å": 0.72, "the_cell's_moment_μB": 1, "moment_on_the_guest_μB": 0.87, "highest_filled_orbital": {"eV": 0.01, "percent_on_the_guest": 21}, "lowest_empty_orbital": {"eV": 0.91, "percent_on_the_guest": 26}}, "-2": {"is_settled": false, "nearest_atoms_Å": {"As": [2.71], "Te": [2.81, 2.81, 2.86, 2.88, 2.9, 3.01]}, "guest_off_its_site_Å": 0.68, "largest_move_of_a_host_atom_Å": 1.08, "the_cell's_moment_μB": 0, "highest_filled_orbital": {"eV": 0.14, "percent_on_the_guest": 6}, "lowest_empty_orbital": {"eV": 1.0, "percent_on_the_guest": 15}}}}, "DD-RSH-CAM": {"moments_and_shares": "Hirshfeld's and Voronoi's, in our DFT code", "nearest_atoms_of_the_replaced_atom_Å": {"Te": [2.72, 2.82, 2.82, 2.93, 2.93, 2.99]}, "by_charge": {"+2": {"nearest_atoms_Å": {"Te": [2.81, 2.82, 2.83, 2.86, 2.87]}, "guest_off_its_site_Å": 0.05, "largest_move_of_a_host_atom_Å": 0.35, "the_cell's_moment_μB": 0, "highest_filled_orbital": {"eV": -0.22, "percent_on_the_guest": 3}, "lowest_empty_orbital": {"eV": 0.71, "percent_on_the_guest": 32}}, "+1": {"nearest_atoms_Å": {"Te": [2.83, 2.83, 2.84, 2.9]}, "guest_off_its_site_Å": 0.16, "largest_move_of_a_host_atom_Å": 0.62, "the_cell's_moment_μB": 1, "moment_on_the_guest_μB": 0.88, "highest_filled_orbital": {"eV": 0.02, "percent_on_the_guest": 23}, "lowest_empty_orbital": {"eV": 0.72, "percent_on_the_guest": 28}}, "-2": {"nearest_atoms_Å": {"As": [2.7], "Te": [2.82, 2.82, 2.87, 2.89, 2.9, 3.0]}, "guest_off_its_site_Å": 0.66, "largest_move_of_a_host_atom_Å": 1.05, "the_cell's_moment_μB": 0, "highest_filled_orbital": {"eV": 0.14, "percent_on_the_guest": 6}, "lowest_empty_orbital": {"eV": 0.83, "percent_on_the_guest": 19}}}}}, "structure": {"host": {"relaxed_in": "r²SCAN+rVV10", "relaxed_by": "our DFT code", "cell": {"a": 14.613, "b": 4.022, "c": 9.989, "beta": 94.73}, "sites": [["As", "4i", 0.1175, 0, 0.4386], ["As", "4i", 0.2951, 0, 0.8586], ["Te", "4i", 0.1283, 0, 0.9679], ["Te", "4i", 0.2785, 0, 0.3361], ["Te", "4i", 0.4653, 0, 0.7121]], "starting_structure": "a measured one from the Crystallography Open Database"}, "defect_in_r²SCAN+rVV10": {"supercell_vectors_Å": [[-0.856, 0.0, 9.952], [7.307, -10.054, 0.024], [7.307, 10.054, 0.024]], "the_16_nearest_atoms_from_the_guest_by_charge_Å": {"+2": [["Te", -2.35, 0.0, 1.2], ["Te", 1.08, 2.0, 1.7], ["Te", 1.08, -2.0, 1.71], ["Te", 2.47, 0.0, -1.45], ["Te", -0.89, -2.0, -1.85], ["Te", -0.88, 2.0, -1.86], ["As", -1.35, 2.14, 2.96], ["As", -1.35, -2.13, 2.97], ["As", 1.52, -2.15, -2.95], ["As", 1.52, 2.15, -2.95], ["As", 0.0, -4.21, 0.04], ["As", 0.01, 4.22, 0.04], ["As", -2.29, 0.0, -4.2], ["Te", -2.46, 4.04, 1.15], ["Te", -2.47, -4.04, 1.14], ["Te", -0.66, 0.0, 4.89]], "+1": [["Te", -2.47, 0.08, 1.25], ["Te", 2.38, -0.02, -1.44], ["Te", 0.92, 2.01, 1.76], ["Te", 0.97, -1.99, 1.78], ["Te", -0.9, -1.98, -1.83], ["Te", -1.03, 2.03, -1.82], ["As", 1.57, -2.13, -2.85], ["As", -1.53, -2.08, 2.92], ["As", -1.56, 2.02, 2.99], ["As", 1.29, 2.3, -3.07], ["As", -0.06, -4.19, 0.09], ["As", -0.1, 4.25, 0.13], ["As", -2.34, 0.0, -4.12], ["Te", -2.57, -4.03, 1.13], ["Te", 2.81, 0.04, 4.06], ["Te", -0.74, 0.0, 4.9]], "-2": [["As", 1.08, -1.47, -1.85], ["As", 1.1, 1.36, -2.06], ["Te", -1.35, 2.14, -1.32], ["Te", -1.52, -1.94, -1.45], ["Te", 0.69, -1.81, 2.16], ["Te", -2.53, 0.07, 1.49], ["Te", 2.91, 0.25, -0.36], ["Te", 0.7, 2.01, 2.11], ["As", -0.23, -4.04, 0.62], ["As", -1.83, -1.91, 3.24], ["As", -0.15, 4.2, 0.57], ["As", -1.8, 2.09, 3.23], ["As", -2.55, 0.1, -3.77], ["Te", 2.3, -3.87, -0.79], ["Te", -0.13, 0.13, -4.7], ["Te", 2.3, 4.12, -0.96]]}}}, "notes": {"on all the methods": ["Charges from +2 to −4 were calculated, in a supercell of 50 atoms whose images lie 10.0 Å apart. There, at one mean-value k-point, away from Γ, VASP relaxed 165 defect structures with PBEsol, and then, with r²SCAN+rVV10, the best at each charge that the defect held. A relaxation stops, often at its first step in the second functional, once it is predicted to gain under 4 meV more in the first or 8 meV in the second (16 after its first step), and that gain is counted. One that runs out of steps may have up to 50 meV left. The size correction (after Kumagai and Oba) uses a static permittivity of 21 to 140 by axis. Of the structures in PBEsol, 76 began from random distortions on the reported site, at charges of +2, +1, 0, −1, −2, −3 and −4, and 36 of these came to no usable end. Where PBEsol left other forms near the best there, the lowest few were relaxed in r²SCAN+rVV10 too. Last, eight in PBEsol began from the best structure of a nearby charge. That stage, with its finds carried to nearby charges, lowered the first supercell's own state by 0.17 eV at +1. Since the first supercell's size can decide between close structures, ten more of them, at charges of +2, +1, 0, −1, −2 and −3, were relaxed in r²SCAN+rVV10 in a larger one too. No clearly lower state came of that. Each of two sites of As had its own search through the charges. The numbers here are for the site As2, on which the defect costs least in r²SCAN+rVV10, to within 0.05 eV, at a charge of 0.", "The levels on the other site are only for information, and are from r²SCAN+rVV10's energies in the first supercell, counted from HSE06's valence-band top. On As1 it costs 0.71 eV more in mid-gap, and has (+2/+1) at 0.40 eV; (+1/0) at 0.42 eV; (0/−1) at 0.52 eV; (−1/−2) at 0.56 eV.", "At a charge of 0, −1 and −2 the larger supercell changed the energy by far more than is usual, so the two cells may have relaxed to different structures, and the energies and levels there are less sure.", "Only the nearest neighbours are listed, so longer bonds may be left out.", "An element's sites are numbered in the order in which the structure lists them.", "Every value leaves out spin–orbit coupling, which in r²SCAN+rVV10 narrows the host's gap by 0.14 eV (26%).", "The host was relaxed with its symmetry kept. On a coarser k-mesh that both codes took, VASP's gap with the supercell's PAW files differs from our DFT code's in HSE06 by −0.042 eV (−5.5%), and in DD-RSH-CAM by −0.019 eV (−3.1%). The conduction-band bottom is set by our DFT code's gap, so depths below it from VASP's cells would change by as much against VASP's own.", "DD-RSH-CAM's share of exact exchange comes from the electronic permittivity in r²SCAN, and wasn't made self-consistent. Fitted to the screening in the random-phase approximation on r²SCAN's bands, its inverse range is 1.20 Å⁻¹.", "The search can still miss a lower structure. In 91 settled defects of a random sample, twelve further random starting structures at each charge that they held lowered the least energy at some Fermi level by over 0.1 eV in 11, in r²SCAN's first supercell. The median of those falls was 0.4 eV (17% of the gap), and the largest 1.9 eV. Counting unstable charges too, 27 of 424 states fell by over 0.1 eV. This record's values include no such further random structures.", "At a charge of +1, the stage with random starts replaced the search's earlier state, for a gain of under 0.5 eV. That earlier state may not have gone on to any larger supercell or hybrid, where it could be the lower. ", "To scale any error here, 0.1 eV is 13% of this crystal's gap in HSE06. The tests and other runs of ours that the methods' notes cite mostly used earlier builds of the programs."], "on r²SCAN+rVV10": ["Aligned by the mean electrostatic potential, HSE06's valence-band top lies 0.15 eV below r²SCAN+rVV10's, and its conduction-band bottom 0.09 eV above r²SCAN+rVV10's, whose gap is 0.52 eV with the supercell's settings. Unless it is said below, a deep level stays put while those edges move, so its depth changes by that edge's shift.", "With r²SCAN+rVV10, VASP also relaxed the states that are stable or nearly so in a larger supercell, of 100 atoms whose images lie 14.6 Å apart, and corrected them likewise. That changed their energies by +0.43 eV at +2, +0.41 eV at +1, +0.51 eV at 0, +0.58 eV at −1, +0.69 eV at −2, +0.74 eV at −3 and +0.91 eV at −4. In that cell they and the perfect crystal were last relaxed with four k-points in place of one, which by itself changed their energies by up to 0.03 eV, except that a state with a trapped or a widely spread carrier kept one, and takes that change from a state without it. The results include those changes, while the structures and the relaxation that follows a capture are the first cell's. Any other charge takes the change of the nearest one that was repeated. Counting from the valence-band top, the first cell alone gave (+2/+1) at 0.38 eV; (+1/−2) at 0.53 eV. A still larger cell might move the formation energy by up to as much again, either way.", "The level (+1/−2) takes more than one electron at once, but there the charge 0 lies 0.05 eV higher and −1 lies 0.04 eV higher, so near that a negative U isn't shown.", "At a charge of −2, it has 2 As at 2.60 to 2.71 Å and 6 Te at 2.85 to 3.00 Å, where As had 6 Te at 2.75 to 2.99 Å, and lies 0.6 Å off the site, and 2 As atoms have moved 0.6 to 0.9 Å towards the defect's site, and two Te have formed a bond of 3.29 Å.", "At a charge of +2 the defect can capture an electron from the conduction-band bottom, which frees 0.40 eV. The atoms then move, by 5.7 amu^½ Å in mass-weighted distance, and give 0.19 eV to phonons, so the emission peaks at 0.21 eV. Of that relaxation, 0.03 eV is the correction for the cell's size, mostly for the ions' polarisation beyond it. The motion and its forces are only those within the cell. By the forces that set off that motion, the phonons' mean energy is 10 meV, and so the Huang–Rhys factor is 20. That makes the band 0.10 eV wide at half its height in the cold, and 0.24 eV at 300 K. The two states' parabolas cross 0.05 eV up, which is the classical barrier to capture without light. Any error in HSE06's gap passes into these energies. Stiff modes rule the phonons' mean energy, so the Huang–Rhys factor is a lower bound. This isn't the light of a transition within Nb's own d or f shells, which wasn't calculated. By these energies so much of what the capture frees goes to phonons that it would hardly give light, so its peak and width are only for information. In our tests of an earlier version of this method in GaN, emission peaks were 0.15 to 0.9 eV too low, or 4 to 26% of its gap.", "At a charge of 0, −2 and −4 at least one starting structure didn't settle, or moved atoms too far out for this cell, and is left out. Where Nb has a partly filled d or f shell, its levels are less sure, since r²SCAN misplaces such a shell. That near the conduction-band bottom, and at so high a charge, (+1/−2) may not lie in the gap at all, given the error of the correction for the cell's size.", "At a charge of −3 and −4, where it isn't stable, the last carriers may be the band's own, which only so small a cell holds near the defect.", "The chemical potentials rest on energies at 0 K in r²SCAN+rVV10, by our DFT code, of the elements, the host and any competing phases, each relaxed within its symmetry and searched for lower magnetic states in small cells. Those phases were picked from lists of known and predicted crystals by earlier calculations and learned potentials' estimates, so one may have been missed. Unmeasured cells that seem to be only the host with a little of the guest weren't counted."], "on HSE06": ["Our DFT code then relaxed the perfect cell and eleven of the defect's structures in HSE06, on the same lattice but without dispersion forces. The perfect cell's atoms moved by up to 0.03 Å, which gained 0.08 eV, and the defect's structures were given the same moves beforehand. The valence-band top and the gap of 0.73 eV are HSE06's by our DFT code for the crystal's own cell, whose atoms were relaxed likewise, but on a k-mesh and with its symmetry kept. That narrowed the gap by 0.03 eV.", "At each structure's end our DFT code searched for a lower electronic state, with the net spin free. The atoms were held in that search, so it can miss a state that is lower only once they have moved. For the states that count it found none more than 0.03 eV lower.", "At a charge of −1 the defect was also relaxed from the structure and spin that it has in DD-RSH-CAM, which gave no clearly lower state that it holds tightly.", "With r²SCAN+rVV10, VASP also relaxed the states that are stable or nearly so in a larger supercell, of 100 atoms whose images lie 14.6 Å apart, and corrected them likewise. That changed their energies by +0.43 eV at +2, +0.41 eV at +1, +0.51 eV at 0, +0.58 eV at −1, +0.69 eV at −2, +0.74 eV at −3 and +0.91 eV at −4. In that cell they and the perfect crystal were last relaxed with four k-points in place of one, which by itself changed their energies by up to 0.03 eV, except that a state with a trapped or a widely spread carrier kept one, and takes that change from a state without it. HSE06 wasn't run in that cell, and its energies at those charges are given the same changes. Any other charge takes the change of the nearest one that was repeated.", "As the Fermi level rises through the gap, the defect's charge seems to go from +2 to +1, then −2. (+2/+1) lies 0.22 eV above the valence-band top and 0.51 eV below the conduction-band bottom. (+1/−2) isn't settled: at a charge of 0, a further electron may well be held like the one before it, but this method can't show by how much. Whatever that state's energy, the charges +1 and −1 cross 0.66 eV above the valence-band top and 0.07 eV below the conduction-band bottom, so the donor level is at least that deep. The charge of −2 may not be stable at all, since the state at a charge of 0 may lie lower.", "Counting from the valence-band top, the study from r²SCAN+rVV10's energies, in HSE06's gap of 0.76 eV on r²SCAN's structure, has (+2/+1) at 0.36 eV; (+1/−2) at 0.62 eV.", "At a charge of −2, it has 2 As at 2.60 to 2.71 Å and 6 Te at 2.81 to 3.01 Å, where As had 6 Te at 2.72 to 2.98 Å, and lies 0.7 Å off the site, and one As atom has moved 1.1 Å off its site, and two Te have formed a bond of 3.29 Å.", "At a charge of 0 it can rearrange, but the best such structure that was found misses being stable by 0.12 eV where it comes nearest: it has 1 As at 2.70 Å and 6 Te at 2.75 to 2.92 Å, where As had 6 Te at 2.72 to 2.98 Å, and lies 0.6 Å off the site.", "The defect's own relaxation in HSE06 gained 0.04 eV at +2, 0.08 eV at +1, 0.03 eV at 0, 0.10 eV at −1, 0.13 eV at −2, 0.05 eV at −3 and 0.07 eV at −4.", "At a charge of +2 the defect can capture an electron from the conduction-band bottom, which frees 0.51 eV. The atoms then move, by 8.2 amu^½ Å in mass-weighted distance, and give 0.30 eV to phonons, so the emission peaks at 0.21 eV. Of that relaxation, 0.04 eV is the correction for the cell's size, mostly for the ions' polarisation beyond it. The motion and its forces are only those within the cell. The two states' parabolas cross 0.03 eV up, which is the classical barrier to capture without light. Any error in HSE06's gap passes into these energies. With the atoms held, the captured electron's level lies near its band as the supercell's own run has that, which needn't be at the edge from which these energies count. So it may be mixed with that band's states, which would weaken the forces, and the phonons' energy, the Huang–Rhys factor and any emission's width aren't settled. This isn't the light of a transition within Nb's own d or f shells, which wasn't calculated. By these energies so much of what the capture frees goes to phonons that it would hardly give light, so its peak is only for information. This hybrid's light, as it's calculated here, wasn't checked against measurement.", "At a charge of 0, −2 and −4 at least one starting structure didn't settle, or moved atoms too far out for this cell, and is left out. Where Nb has a partly filled d or f shell, its levels are less sure, since its starting structures and spins come from semilocal functionals, and a hybrid too can misplace such a shell. That near the valence-band top, and at so high a charge, (+2/+1) may not lie in the gap at all, given the error of the correction for the cell's size.", "These further numbers aren't settled. By HSE06's own states, at +2, +1, 0, −1, −2, −3 and −4, (+1/−2) lies 0.11 eV below the conduction-band bottom, and (+1/0) lies 0.01 eV inside the conduction band."], "on DD-RSH-CAM": ["Our DFT code then relaxed the perfect cell and eleven of the defect's structures in DD-RSH-CAM, on the same lattice but without dispersion forces. The perfect cell's atoms moved by up to 0.02 Å, which gained 0.01 eV, and the defect's structures were given the same moves beforehand. The valence-band top and the gap of 0.60 eV are DD-RSH-CAM's by our DFT code for the crystal's own cell, whose atoms were relaxed likewise, but on a k-mesh and with its symmetry kept. That hardly changed the gap. DD-RSH-CAM's share of exact exchange falls from 100% at short range to 3% at long range, which is the inverse of the crystal's electronic permittivity, and is half way between at 0.4 Å.", "At each structure's end our DFT code searched for a lower electronic state, with the net spin free. The atoms were held in that search, so it can miss a state that is lower only once they have moved. For the states that count it found none more than 0.03 eV lower.", "At a charge of −1 the defect was also relaxed from the structure and spin that it has in HSE06, which gave the state that counts, whose gain on relaxing is from there.", "With r²SCAN+rVV10, VASP also relaxed the states that are stable or nearly so in a larger supercell, of 100 atoms whose images lie 14.6 Å apart, and corrected them likewise. That changed their energies by +0.43 eV at +2, +0.41 eV at +1, +0.51 eV at 0, +0.58 eV at −1, +0.69 eV at −2, +0.74 eV at −3 and +0.91 eV at −4. In that cell they and the perfect crystal were last relaxed with four k-points in place of one, which by itself changed their energies by up to 0.03 eV, except that a state with a trapped or a widely spread carrier kept one, and takes that change from a state without it. DD-RSH-CAM wasn't run in that cell, and its energies at those charges are given the same changes. Any other charge takes the change of the nearest one that was repeated.", "As the Fermi level rises through the gap, the defect's charge goes from +2 to +1, then −2. (+2/+1) lies 0.19 eV above the valence-band top and 0.41 eV below the conduction-band bottom. (+1/−2) lies 0.51 eV above the valence-band top and 0.10 eV below the conduction-band bottom. It takes more than one electron at once, but there the charge 0 lies 0.09 eV higher and −1 lies 0.03 eV higher, so near that a negative U isn't shown.", "Counting from the valence-band top, the study from r²SCAN+rVV10's energies, in HSE06's gap of 0.8 eV, has (+2/+1) at 0.36 eV; (+1/−2) at 0.62 eV. That puts (+2/+1) 0.40 eV and (+1/−2) 0.14 eV below HSE06's conduction-band bottom.", "At a charge of −2, it has 2 As at 2.60 to 2.70 Å and 6 Te at 2.82 to 3.00 Å, where As had 6 Te at 2.75 to 2.98 Å, and lies 0.7 Å off the site, and one As atom has moved 1.0 Å off its site, and two Te have formed a bond of 3.29 Å.", "The defect's own relaxation in DD-RSH-CAM gained 0.04 eV at +2, 0.03 eV at +1, 0.02 eV at 0, 0.02 eV at −1, 0.07 eV at −2, 0.05 eV at −3 and 0.04 eV at −4.", "At a charge of +2 the defect can capture an electron from the conduction-band bottom, which frees 0.41 eV. The atoms then move, by 6.1 amu^½ Å in mass-weighted distance, and give 0.20 eV to phonons, so the emission peaks at 0.21 eV. Of that relaxation, 0.03 eV is the correction for the cell's size, mostly for the ions' polarisation beyond it. The motion and its forces are only those within the cell. The two states' parabolas cross 0.05 eV up, which is the classical barrier to capture without light. Any error in DD-RSH-CAM's gap passes into these energies. With the atoms held, the captured electron's level lies near its band as the supercell's own run has that, which needn't be at the edge from which these energies count. So it may be mixed with that band's states, which would weaken the forces, and the phonons' energy, the Huang–Rhys factor and any emission's width aren't settled. This isn't the light of a transition within Nb's own d or f shells, which wasn't calculated. By these energies so much of what the capture frees goes to phonons that it would hardly give light, so its peak is only for information. This hybrid's light, as it's calculated here, wasn't checked against measurement.", "At a charge of 0, −2 and −4 at least one starting structure didn't settle, or moved atoms too far out for this cell, and is left out. Where Nb has a partly filled d or f shell, its levels are less sure, since its starting structures and spins come from semilocal functionals, and a hybrid too can misplace such a shell. That near the valence-band top, and at so high a charge, (+2/+1) may not lie in the gap at all, given the error of the correction for the cell's size. That near the conduction-band bottom, and at so high a charge, (+1/−2) may not lie in the gap at all, given the error of the correction for the cell's size."]}, "run_times": ["HSE06 single point, with a search for lower states, in our DFT code, 2 runs (50 atoms): 183 to 1,040 s each on 8 vCPUs (AMD EPYC, Intel Xeon).", "HSE06 relaxation, with a search for lower states, in our DFT code, 14 runs (50 atoms): 180 to 2,904 s each on 8 vCPUs (AMD EPYC, Intel Xeon).", "HSE06 band edges of the host in our DFT code (10 atoms): 23 s on 16 vCPUs (AMD EPYC).", "HSE06 relaxation of the host's own cell in our DFT code (10 atoms): 131 s on 8 vCPUs (Intel Xeon).", "HSE06 band edges of the host in our DFT code (10 atoms): 117 s on 8 vCPUs (Intel Xeon).", "DD-RSH-CAM single point, with a search for lower states, in our DFT code, 2 runs (50 atoms): 211 to 797 s each on 8 vCPUs (AMD EPYC, Intel Xeon).", "DD-RSH-CAM relaxation, with a search for lower states, in our DFT code, 14 runs (50 atoms): 169 to 3,112 s each on 8 vCPUs (AMD EPYC, Intel Xeon).", "DD-RSH-CAM band edges of the host in our DFT code (10 atoms): 25 s on 16 vCPUs (AMD EPYC).", "DD-RSH-CAM relaxation of the host's own cell in our DFT code (10 atoms): 118 s on 8 vCPUs (Intel Xeon).", "DD-RSH-CAM band edges of the host in our DFT code (10 atoms): 53 s on 8 vCPUs (AMD EPYC).", "HSE06 single point of a reference in our DFT code, 2 runs (1 to 2 atoms): 20 to 28 s each on 8 vCPUs (AMD EPYC).", "r²SCAN+rVV10 single point, with a search for lower states, in our DFT code, 4 runs (50 atoms): 56 to 147 s each on 8 vCPUs (AMD EPYC, Intel Xeon).", "r²SCAN+rVV10 single point of a reference in our DFT code, 2 runs (1 to 2 atoms): 4 to 8 s each on 8 vCPUs (AMD EPYC, Intel Xeon).", "G₀W₀ of the host in our DFT code (10 atoms): 92 s on 16 vCPUs (Intel Xeon).", "G₀W₀ of a doped supercell in our DFT code, 3 runs (50 atoms): 77 to 156 s each on 16 vCPUs (AMD EPYC, Intel Xeon)."]}